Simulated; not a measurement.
{"formula": "Cu2HgSnSe3S", "space_group": "Cm", "property": "Bader charges", "method": {"name": "r²SCAN, with Bader's analysis of the density", "program": "our DFT code", "known_error": "In our tests on over 100 crystals, our DFT code's and VASP's mean charges of an element differed by 0.01 e in the median, and by about 0.3 e at most, in perchlorates, where our DFT code's match a calculation with all the electrons."}, "notes": ["A Bader charge is not an oxidation state: in a salt it's usually smaller, and in an alloy it also counts how the atoms share the space.", "Our own script averages the atoms' charges, and gives any maximum of the density on a bond between two like atoms of a non-metal or metalloid to those atoms.", "Electrons between the atoms, as in an electride, count as an atom's unless the density has a maximum there.", "The values leave out spin–orbit coupling.", "The remaining notes are on the crystal's structure and ground state.", "r²SCAN puts Cu's and Ag's filled d levels too high, so such a compound's gap is typically 0.6 to 1.1 eV too narrow, and can close."], "values": {"mean_charges_e": {"Cu": 0.46, "Hg": 0.44, "Sn": 1.27, "Se": -0.62, "S": -0.79}, "mean_basin_volumes_Å3": {"Cu": 15.2, "Hg": 26.0, "Sn": 21.5, "Se": 29.1, "S": 25.4}}, "structure": {"cell": {"a": 8.184, "b": 8.199, "c": 6.979, "beta": 125.59}, "sites": [["Cu", "4b", 0, 0.2355, 0], ["Hg", "2a", 0.4896, 0, 0.4817], ["Sn", "2a", 0.9986, 0, 0.4839], ["Se", "2a", 0.611, 0, 0.1989], ["Se", "4b", 0.1371, 0.243, 0.7716], ["S", "2a", 0.098, 0, 0.2106]], "relaxed_in": "r²SCAN", "starting_structure": "a calculated one from the Open Quantum Materials Database"}, "ground_state": {"method": "r²SCAN", "program": "our DFT code", "energy_above_hull_meV_per_atom": 11, "magnetic_order": "none"}, "run_times": {"this_property": ["Our DFT code, r²SCAN single point with Bader charges (8 atoms, 432 k-points): 14 s on 16 vCPUs (AMD EPYC)."]}}